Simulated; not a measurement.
{"series": "Responses to fields and strains: HfO2 with n Mg on cation sites and 2n Nb on cation sites, in a cell of 32 formula units, stress-free", "what_changes": "the number n", "about": "These values are gathered from the members' own records, and the series may have further members that aren't given here. A pair of members is compared in the methods that have both. The methods disagree on it if two put it in opposite orders, each by more than any stated margin, and it's otherwise too close to tell if one is within that margin. Signs are counted likewise. A percentage is null where the mean size is within the margin. Agreement between methods doesn't show that they're right.", "quantities": [{"quantity": "the polar phase's mean static permittivity", "methods_and_checks": ["DFT, for one domain at 0 K, from structures that the learned potential PET-MAD proposed. Each functional has its own relaxations. Against measurements, the static permittivity of stress-free cells in r²SCAN+rVV10 had errors of −31 to +145% (8 values) in HfO2 and its alloys and −11 to +27% (6 values) in ZrO2 and its alloys."], "members": [{"member": "n = 0 (Hf32O64)", "r²SCAN+rVV10": 20.9, "r²SCAN": 21.6, "PBEsol": 22.3, "LDA": 21.1, "HSE06": 20.8}, {"member": "n = 1 (Hf29Nb2MgO64)", "r²SCAN+rVV10": 21.9, "r²SCAN": 22.7, "PBEsol": 23.3, "LDA": 22.0, "HSE06": 22.0}, {"member": "n = 2 (Hf26Nb4Mg2O64)", "r²SCAN+rVV10": 23.2, "r²SCAN": 24.1, "PBEsol": 24.5, "LDA": 23.0, "HSE06": 23.6}], "agreement": {"margin": 0.2, "all methods": {"on_each_member's_sign": {"agree": 3, "disagree": 0}, "on_each_pair's_order": {"agree": 3, "disagree": 0}}, "r²SCAN against r²SCAN+rVV10": {"on_each_member's_sign": {"agree": 3, "disagree": 0}, "on_each_pair's_order": {"agree": 3, "disagree": 0}, "mean_difference": 0.8, "mean_absolute_difference_as_percent_of_the_mean_size": 3.6, "mean_absolute_difference_in_changes_between_members_as_percent_of_their_mean_size": 8.7}, "PBEsol against r²SCAN+rVV10": {"on_each_member's_sign": {"agree": 3, "disagree": 0}, "on_each_pair's_order": {"agree": 3, "disagree": 0}, "mean_difference": 1.37, "mean_absolute_difference_as_percent_of_the_mean_size": 6.2, "mean_absolute_difference_in_changes_between_members_as_percent_of_their_mean_size": 4.3}, "LDA against r²SCAN+rVV10": {"on_each_member's_sign": {"agree": 3, "disagree": 0}, "on_each_pair's_order": {"agree": 3, "disagree": 0}, "mean_difference": 0.0333, "mean_absolute_difference_as_percent_of_the_mean_size": 0.8, "mean_absolute_difference_in_changes_between_members_as_percent_of_their_mean_size": 17.4}, "HSE06 against r²SCAN+rVV10": {"on_each_member's_sign": {"agree": 3, "disagree": 0}, "on_each_pair's_order": {"agree": 3, "disagree": 0}, "mean_difference": 0.133, "mean_absolute_difference_as_percent_of_the_mean_size": 0.9, "mean_absolute_difference_in_changes_between_members_as_percent_of_their_mean_size": 21.7}}}, {"quantity": "the polar phase's e33, in C/m²", "methods_and_checks": ["DFT, for one domain at 0 K, from structures that the learned potential PET-MAD proposed. Each functional has its own relaxations. Signs are for an axis along the polarisation, as counted from the fluorite structure. This quantity wasn't checked against measurements in HfO2 or ZrO2."], "members": [{"member": "n = 0 (Hf32O64)", "r²SCAN+rVV10": -1.4, "r²SCAN": -1.27, "PBEsol": -1.34, "LDA": -1.47, "HSE06": -1.3}, {"member": "n = 1 (Hf29Nb2MgO64)", "r²SCAN+rVV10": -1.42, "r²SCAN": -1.32, "PBEsol": -1.35, "LDA": -1.48, "HSE06": -1.35}, {"member": "n = 2 (Hf26Nb4Mg2O64)", "r²SCAN+rVV10": -1.46, "r²SCAN": -1.43, "PBEsol": -1.39, "LDA": -1.5, "HSE06": -1.48}], "agreement": {"margin": 0.015, "all methods": {"on_each_member's_sign": {"agree": 3, "disagree": 0}, "on_each_pair's_order": {"agree": 2, "disagree": 0, "too_close_to_tell": 1}}, "r²SCAN against r²SCAN+rVV10": {"on_each_member's_sign": {"agree": 3, "disagree": 0}, "on_each_pair's_order": {"agree": 3, "disagree": 0}, "mean_difference": 0.0867, "mean_absolute_difference_as_percent_of_the_mean_size": 6.1, "mean_absolute_difference_in_changes_between_members_as_percent_of_their_mean_size": 166.7}, "PBEsol against r²SCAN+rVV10": {"on_each_member's_sign": {"agree": 3, "disagree": 0}, "on_each_pair's_order": {"agree": 2, "disagree": 0, "too_close_to_tell": 1}, "mean_difference": 0.0667, "mean_absolute_difference_as_percent_of_the_mean_size": 4.7, "mean_absolute_difference_in_changes_between_members_as_percent_of_their_mean_size": 16.7}, "LDA against r²SCAN+rVV10": {"on_each_member's_sign": {"agree": 3, "disagree": 0}, "on_each_pair's_order": {"agree": 2, "disagree": 0, "too_close_to_tell": 1}, "mean_difference": -0.0567, "mean_absolute_difference_as_percent_of_the_mean_size": 4.0, "mean_absolute_difference_in_changes_between_members_as_percent_of_their_mean_size": 50.0}, "HSE06 against r²SCAN+rVV10": {"on_each_member's_sign": {"agree": 3, "disagree": 0}, "on_each_pair's_order": {"agree": 3, "disagree": 0}, "mean_difference": 0.05, "mean_absolute_difference_as_percent_of_the_mean_size": 4.4, "mean_absolute_difference_in_changes_between_members_as_percent_of_their_mean_size": 200.0}}}, {"quantity": "the polar phase's d33 with its plane clamped, in pm/V", "methods_and_checks": ["DFT, for one domain at 0 K, from structures that the learned potential PET-MAD proposed. Each functional has its own relaxations. Signs are for an axis along the polarisation, as counted from the fluorite structure. This quantity wasn't checked against measurements in HfO2 or ZrO2."], "members": [{"member": "n = 0 (Hf32O64)", "r²SCAN+rVV10": -3.42, "r²SCAN": -3.1, "PBEsol": -3.42, "LDA": -3.64, "HSE06": -3.11}, {"member": "n = 1 (Hf29Nb2MgO64)", "r²SCAN+rVV10": -3.55, "r²SCAN": -3.29, "PBEsol": -3.54, "LDA": -3.75, "HSE06": -3.34}, {"member": "n = 2 (Hf26Nb4Mg2O64)", "r²SCAN+rVV10": -3.76, "r²SCAN": -3.67, "PBEsol": -3.73, "LDA": -3.89, "HSE06": -3.79}], "agreement": {"margin": 0.05, "all methods": {"on_each_member's_sign": {"agree": 3, "disagree": 0}, "on_each_pair's_order": {"agree": 3, "disagree": 0}}, "r²SCAN against r²SCAN+rVV10": {"on_each_member's_sign": {"agree": 3, "disagree": 0}, "on_each_pair's_order": {"agree": 3, "disagree": 0}, "mean_difference": 0.223, "mean_absolute_difference_as_percent_of_the_mean_size": 6.2, "mean_absolute_difference_in_changes_between_members_as_percent_of_their_mean_size": 67.6}, "PBEsol against r²SCAN+rVV10": {"on_each_member's_sign": {"agree": 3, "disagree": 0}, "on_each_pair's_order": {"agree": 3, "disagree": 0}, "mean_difference": 0.0133, "mean_absolute_difference_as_percent_of_the_mean_size": 0.4, "mean_absolute_difference_in_changes_between_members_as_percent_of_their_mean_size": 8.8}, "LDA against r²SCAN+rVV10": {"on_each_member's_sign": {"agree": 3, "disagree": 0}, "on_each_pair's_order": {"agree": 3, "disagree": 0}, "mean_difference": -0.183, "mean_absolute_difference_as_percent_of_the_mean_size": 5.1, "mean_absolute_difference_in_changes_between_members_as_percent_of_their_mean_size": 26.5}, "HSE06 against r²SCAN+rVV10": {"on_each_member's_sign": {"agree": 3, "disagree": 0}, "on_each_pair's_order": {"agree": 3, "disagree": 0}, "mean_difference": 0.163, "mean_absolute_difference_as_percent_of_the_mean_size": 5.1, "mean_absolute_difference_in_changes_between_members_as_percent_of_their_mean_size": 100.0}}}, {"quantity": "the tetragonal phase's mean static permittivity", "methods_and_checks": ["DFT, for one domain at 0 K, from structures that the learned potential PET-MAD proposed. Each functional has its own relaxations. Against measurements, the static permittivity of stress-free cells in r²SCAN+rVV10 had errors of −31 to +145% (8 values) in HfO2 and its alloys and −11 to +27% (6 values) in ZrO2 and its alloys."], "members": [{"member": "n = 0 (Hf32O64)", "r²SCAN+rVV10": 79.6, "r²SCAN": 122.1, "PBEsol": 85.4, "LDA": 56.2, "HSE06": 81.3}, {"member": "n = 1 (Hf29Nb2MgO64)", "note": "In r²SCAN and HSE06 the tetragonal cell has distorted with the cell's own period, and only 34 to 38% of the Hf and Zr that could have eight bonds keep them. That can halve its permittivity. The other methods are in a less distorted form. In r²SCAN+rVV10 the tetragonal cell would deform if it were wholly free, so its permittivity is only that of a held cell. The other methods weren't tested for that.", "PBEsol": 73.7, "LDA": 60.5, "HSE06": 26.6}, {"member": "n = 2 (Hf26Nb4Mg2O64)", "note": "In every method the tetragonal cell has distorted with the cell's own period, and only 54 to 65% of the Hf and Zr that could have eight bonds keep them. That can halve its permittivity. In r²SCAN+rVV10 the tetragonal cell would deform if it were wholly free, so its permittivity is only that of a held cell. The other methods weren't tested for that.", "PBEsol": 44.2, "LDA": 44.0}]}, {"quantity": "the monoclinic phase's mean static permittivity", "methods_and_checks": ["DFT, for one domain at 0 K, from structures that the learned potential PET-MAD proposed. Each functional has its own relaxations. Against measurements, the static permittivity of stress-free cells in r²SCAN+rVV10 had errors of −31 to +145% (8 values) in HfO2 and its alloys and −11 to +27% (6 values) in ZrO2 and its alloys."], "members": [{"member": "n = 0 (Hf32O64)", "r²SCAN+rVV10": 17.3, "r²SCAN": 17.6, "PBEsol": 18.2, "LDA": 17.5, "HSE06": 17.0}, {"member": "n = 1 (Hf29Nb2MgO64)", "r²SCAN+rVV10": 18.3, "r²SCAN": 18.6, "PBEsol": 19.2, "LDA": 18.3, "HSE06": 18.0}, {"member": "n = 2 (Hf26Nb4Mg2O64)", "r²SCAN+rVV10": 18.7, "r²SCAN": 19.1, "PBEsol": 19.7, "LDA": 18.8, "HSE06": 18.6}], "agreement": {"margin": 0.2, "all methods": {"on_each_member's_sign": {"agree": 3, "disagree": 0}, "on_each_pair's_order": {"agree": 3, "disagree": 0}}, "r²SCAN against r²SCAN+rVV10": {"on_each_member's_sign": {"agree": 3, "disagree": 0}, "on_each_pair's_order": {"agree": 3, "disagree": 0}, "mean_difference": 0.333, "mean_absolute_difference_as_percent_of_the_mean_size": 1.8, "mean_absolute_difference_in_changes_between_members_as_percent_of_their_mean_size": 7.1}, "PBEsol against r²SCAN+rVV10": {"on_each_member's_sign": {"agree": 3, "disagree": 0}, "on_each_pair's_order": {"agree": 3, "disagree": 0}, "mean_difference": 0.933, "mean_absolute_difference_as_percent_of_the_mean_size": 5.2, "mean_absolute_difference_in_changes_between_members_as_percent_of_their_mean_size": 7.1}, "LDA against r²SCAN+rVV10": {"on_each_member's_sign": {"agree": 3, "disagree": 0}, "on_each_pair's_order": {"agree": 3, "disagree": 0}, "mean_difference": 0.1, "mean_absolute_difference_as_percent_of_the_mean_size": 0.6, "mean_absolute_difference_in_changes_between_members_as_percent_of_their_mean_size": 14.3}, "HSE06 against r²SCAN+rVV10": {"on_each_member's_sign": {"agree": 3, "disagree": 0}, "on_each_pair's_order": {"agree": 3, "disagree": 0}, "mean_difference": -0.233, "mean_absolute_difference_as_percent_of_the_mean_size": 1.3, "mean_absolute_difference_in_changes_between_members_as_percent_of_their_mean_size": 14.3}}}]}